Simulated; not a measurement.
{"subject": "In₂O₃ with Cr on 3.12% of the In sites (9.5×10²⁰ cm⁻³)", "series": ["Dopants on 3.12% of the In sites of In₂O₃ (9.5×10²⁰ cm⁻³)", "Cr on In in In₂O₃"], "host": {"name": "In₂O₃", "space_group": "Ia-3", "conventional_vectors_ang": {"a": [0.0, 0.0, -10.157], "b": [0.0, 10.157, 0.0], "c": [10.157, 0.0, 0.0]}, "about": "Its lattice was relaxed beforehand in our DFT code, with r²SCAN.", "conduction_edge_at": "Γ", "valence_edge_at": "0.19 of the way from Γ to H"}, "cell": {"about": "One neutral dopant in a periodic cell with the undoped lattice, so the dopants form an ordered array, all of them substitutional, with no pairs, clusters or compensating defects. It doesn't show whether so much can be dissolved, or how much of it would be active in a real sample. In particular, one neutral dopant can't form a negative DX centre by taking another's electron.", "formula": "In31O48Cr", "nearest_dopants_apart_ang": 10.2, "vectors_ang": [[10.157, 0.0, 0.0], [0.0, 10.157, 0.0], [0.0, 0.0, 10.157]]}, "structure": {"method": "r²SCAN in VASP 6.6.1 (our patched build), on a k-mesh of 3×3×3, through Γ, with our own optimiser. PBEsol first relaxed 14 starts with no symmetry in a cell of 80 atoms: the dopant on each of the 2 distinct sites, and on the best one or two, with its neighbours moved out or in, with a bond broken in either of two ways, and shaken. r²SCAN then relaxed the lowest few there, each with the symmetry that it nearly had, and the best once more with no symmetry and a bond stretched. That search was repeated in a cell of 40 atoms, where free electrons cost more, and its best form, if new, was tried too. A form with less symmetry is taken only if it's lower by about 0.03 eV. In r²SCAN, a dopant whose valence differs from the replaced atom's began with a moment, and unless one is given lost it, or was lower without it. A hybrid's own relaxation, which wasn't run, might trap a carrier that this leaves free.", "known_error": "The search can miss a lower form for a dopant with two or more spare electrons. ", "site": "In 8b, beside 6 O", "point_group": "-3", "keeps_the_site's_symmetry": true, "dopant's_move_ang": 0.0, "bonds_ang": ["O 2.048", "O 2.048", "O 2.048", "O 2.048", "O 2.048", "O 2.048"], "moment_bohr_magnetons": 3.0, "the_replaced_atom's_bonds_ang": ["O 2.183", "O 2.183", "O 2.183", "O 2.183", "O 2.183", "O 2.183"], "atoms_near_the_dopant_ang": ["Cr 0.000 0.000 0.000", "O 0.867 -1.335 -1.288", "O 1.288 -0.867 1.335", "O 1.335 1.288 -0.867", "O -0.867 1.335 1.288", "O -1.288 0.867 -1.335", "O -1.335 -1.288 0.867", "In 2.159 0.022 -2.504", "In -2.504 2.159 0.022", "In -0.022 2.504 -2.159", "In -2.159 -0.022 2.504", "In 2.504 -2.159 -0.022", "In 0.022 -2.504 2.159", "In -2.863 -0.010 -2.520", "In 2.520 2.863 0.010", "In 0.010 2.520 2.863", "In 2.863 0.010 2.520", "In -2.520 -2.863 -0.010", "In -0.010 -2.520 -2.863", "O -0.963 -3.675 -1.348", "O 1.348 0.963 3.675", "O 3.675 1.348 0.963", "O 0.963 3.675 1.348", "O -1.348 -0.963 -3.675", "O -3.675 -1.348 -0.963", "O 0.962 1.426 -3.712", "O 3.712 -0.962 -1.425", "O 1.426 -3.713 0.962", "O -0.962 -1.425 3.712", "O -3.713 0.962 1.426", "O -1.425 3.712 -0.962"], "other_forms": [{"energy_over_it_eV": 0.32, "site": "In 24d, beside 6 O", "point_group": "2", "keeps_the_site's_symmetry": true, "dopant's_move_ang": 0.03, "bonds_ang": ["O 2.028", "O 2.028", "O 2.074", "O 2.074", "O 2.080", "O 2.080"], "moment_bohr_magnetons": 3.0}]}, "lattice_strain": {"method": "r²SCAN in VASP 6.6.1 (our patched build): the doped cell's stress, less the undoped cell's and corrected for the plane waves' cutoff and the forces left on its atoms, over the host's stiffness. This is the strain that would free the cell, to first order, averaged over the dopant's orientations. It includes the free carriers' own effect. The bands below are at the undoped lattice, and the gap's further change is the undoped host's under this strain, in r²SCAN.", "known_error": "Against measured lattices, for 17 dopants in Si, Ge, diamond, GaAs, GaSb and two oxides, the median error in the strain over the dopants' density was 0.25 Å³, or 9%, with every sign right, which passed our check. In those oxides, Nb's in SrTiO₃ was 1% too large, and Sn's in In₂O₃ 37% too small. It has no layered host.", "mean_linear_strain_percent": -0.265, "linear_strain_over_the_dopants'_density_ang3": -2.77, "gap's_further_change_eV": 0.045}, "bands": {"method": "Each method is a self-consistent run in VASP 6.6.1 (our patched build) on the structure above, with a Gaussian smearing of 0.08 eV and no spin–orbit coupling. Our own script unfolds its orbitals by projecting them on the host's Bloch states. A doped cell's band edge is where most of the weight of the host's edge state has gone, so the dopant's own states may lie in the gap beyond it. Where the dopant splits degenerate states, an edge or valley is the mean of those that fold onto one k-point of the cell. Changes are from the same cell with no dopant, and an edge's own shift is against the mean potential at the cores of the host's atoms beyond the dopant's neighbours. A share on an atom is that of the weight within all the atoms' spheres. Carriers count as free where over half of their orbital (or 35%, if that gives a whole number of them) lies on the host's few states nearest the edge, or nearly all on its nearest dozen, and the edge itself holds some. Two filled orbitals that share one such state evenly count as one. The plane waves reach 430 eV, with the PAW files Cr_sv_GW, In_d_GW and O_GW. The structure and its strain were calculated with Cr_pv. The array folds host states near the conduction edge onto each other, and the dopant's self-consistent potential mixes them. The scattering potential is the root-mean-square matrix element between those that first become nearly level, about 1.21 eV from the edge and 0.62 Å⁻¹ apart, times the cell's volume. Where a second band is nearly level at the same wavevector, the mean includes the element with it too, which may be zero by symmetry. In the Born approximation the rate of scattering between them goes as its square. It isn't a mobility, and says nothing of scattering between other states. It's left out where the dopant mixes them strongly with further levels. Levels are from the doped cell's valence edge, and their ranges are over the k-points that were run. The dopant's own are the states with over a quarter of their weight on it, within the energies that were looked at.", "known_error": "Which of a dopant's carriers are bound, and its own levels, weren't checked against measurements, and one dopant in a cell can't be a mixture of charge states. Mo on 6.25% of In₂O₃'s In sites has no free electrons here in HSE06, though measured Mo-doped films have 2 to 5×10²⁰ cm⁻³. In our tests on F in ZnO and Al in Si, a cutoff of 620 eV with finer grids moved the meta-GGAs' change of gap, Fermi level and mass by at most 1%. For Al in 54 atoms of Si, a finer k-mesh moved HSE06's by 3%, 1% and under 1%. The array's shape matters. For 147 dopants in two shapes of cell, scaled to one concentration, r²SCAN's change of gap differed by a median of 0.012 eV (28% of it), and for one in ten by over 0.04 eV, or more than its own size. ", "HSE06, a screened hybrid": {"k_mesh": "2×2×2, shifted off Γ", "spin": "It was started with a moment, and the array's moments are all parallel. An edge's level is the two spins' mean.", "outcome": "It gives no free carriers.", "moment_bohr_magnetons": {"cell": 3.0, "in_the_dopant's_sphere": 2.75, "in_its_neighbours'": -0.08}, "undoped_gap_eV": 2.587, "gap_change_eV": 0.063, "conduction_edge": {"shift_eV": 0.075, "weight_kept_percent": 99, "on_the_dopant_percent": 0.3, "minority_spin_over_majority_eV": 0.009}, "valence_edge": {"shift_eV": 0.012, "weight_kept_percent": 86, "on_the_dopant_percent": 2.8, "split_in_the_majority_spin_between": [{"shift_eV": -0.011, "weight_percent": 77}, {"shift_eV": 0.368, "weight_percent": 8}], "minority_spin_over_majority_eV": -0.014}, "gap_between_the_cell's_filled_and_empty_bands_at_the_k_points_run_eV": 2.267, "conduction_band_at_the_level_that_one_electron_for_each_dopant_would_reach": {"slope_over_the_undoped_band's": 0.98, "with_only_the_seven_nearest_put_down_to_the_array": 0.98, "with_the_array's_own_slowing": 0.97, "weight_kept_percent": 98, "on_the_dopant_percent": 0.3, "on_the_replaced_atom_when_undoped_percent": 1.7}, "scattering_potential_for_electrons_eV_ang3": 49.0, "impurity_bands_in_the_gap": [{"spin": "majority", "mean_eV": 0.25, "range_eV": [0.16, 0.38], "filled_percent": 100, "on_the_dopant_percent": 48, "on_its_neighbours_percent": 19, "can_hold_electrons": 3}], "dopant's_own_levels": [{"shell": "d", "lies": "in the gap", "spin": "majority", "mean_eV": 0.25, "range_eV": [0.23, 0.27], "filled_percent": 100, "on_the_dopant_percent": 48}, {"shell": "d", "lies": "in the conduction band", "spin": "majority", "mean_eV": 5.6, "range_eV": [5.49, 5.66], "filled_percent": 0, "on_the_dopant_percent": 54}], "energies_looked_at_eV": [-1.2, 6.2], "notes": ["The cell's own gap is narrower than that between these edges, since other states lie between them."]}, "r²SCAN, a meta-GGA": {"k_mesh": "3×3×3, through Γ", "spin": "It was started with a moment, and the array's moments are all parallel. An edge's level is the two spins' mean.", "outcome": "It gives no free carriers.", "moment_bohr_magnetons": {"cell": 3.0, "in_the_dopant's_sphere": 2.71, "in_its_neighbours'": -0.07}, "undoped_gap_eV": 1.647, "gap_change_eV": 0.08, "conduction_edge": {"shift_eV": 0.077, "weight_kept_percent": 99, "on_the_dopant_percent": 0.4, "minority_spin_over_majority_eV": 0.01}, "valence_edge": {"shift_eV": -0.003, "weight_kept_percent": 88, "on_the_dopant_percent": 0.3, "minority_spin_over_majority_eV": 0.01}, "gap_between_the_cell's_filled_and_empty_bands_at_the_k_points_run_eV": 0.802, "conduction_band_at_the_level_that_one_electron_for_each_dopant_would_reach": {"slope_over_the_undoped_band's": 0.98, "with_only_the_seven_nearest_put_down_to_the_array": 0.98, "with_the_array's_own_slowing": 0.97, "weight_kept_percent": 98, "on_the_dopant_percent": 0.4, "on_the_replaced_atom_when_undoped_percent": 1.8}, "scattering_potential_for_electrons_eV_ang3": 45.0, "impurity_bands_in_the_gap": [{"spin": "majority", "mean_eV": 0.86, "range_eV": [0.83, 0.92], "filled_percent": 100, "on_the_dopant_percent": 75, "on_its_neighbours_percent": 12, "can_hold_electrons": 3}], "dopant's_own_levels": [{"shell": "d", "lies": "in the gap", "spin": "majority", "mean_eV": 0.86, "range_eV": [0.83, 0.92], "filled_percent": 100, "on_the_dopant_percent": 75}, {"shell": "d", "lies": "in the conduction band", "spin": "majority", "mean_eV": 4.31, "range_eV": [4.23, 4.46], "filled_percent": 0, "on_the_dopant_percent": 56}, {"shell": "d", "lies": "in the conduction band", "spin": "minority", "mean_eV": 5.2, "range_eV": [4.71, 5.91], "filled_percent": 0, "on_the_dopant_percent": 50}], "energies_looked_at_eV": [-1.2, 5.2], "notes": ["The cell's own gap is narrower than that between these edges, since other states lie between them."]}, "TASK, a meta-GGA made for band gaps": {"k_mesh": "3×3×3, through Γ", "spin": "It was started with a moment, and the array's moments are all parallel. An edge's level is the two spins' mean.", "outcome": "It gives no free carriers.", "moment_bohr_magnetons": {"cell": 3.0, "in_the_dopant's_sphere": 2.88, "in_its_neighbours'": -0.25}, "undoped_gap_eV": 2.672, "gap_change_eV": 0.07, "conduction_edge": {"shift_eV": 0.069, "weight_kept_percent": 99, "on_the_dopant_percent": 0.3, "minority_spin_over_majority_eV": 0.019}, "valence_edge": {"shift_eV": -0.001, "weight_kept_percent": 88, "on_the_dopant_percent": 0.3, "minority_spin_over_majority_eV": 0.003}, "gap_between_the_cell's_filled_and_empty_bands_at_the_k_points_run_eV": 1.676, "conduction_band_at_the_level_that_one_electron_for_each_dopant_would_reach": {"slope_over_the_undoped_band's": 0.98, "with_only_the_seven_nearest_put_down_to_the_array": 0.98, "with_the_array's_own_slowing": 0.97, "weight_kept_percent": 98, "on_the_dopant_percent": 0.3, "on_the_replaced_atom_when_undoped_percent": 1.7}, "scattering_potential_for_electrons_eV_ang3": 50.0, "impurity_bands_in_the_gap": [{"spin": "majority", "mean_eV": 1.0, "range_eV": [0.97, 1.06], "filled_percent": 100, "on_the_dopant_percent": 77, "on_its_neighbours_percent": 12, "can_hold_electrons": 3}], "dopant's_own_levels": [{"shell": "d", "lies": "in the gap", "spin": "majority", "mean_eV": 1.0, "range_eV": [0.97, 1.06], "filled_percent": 100, "on_the_dopant_percent": 77}, {"shell": "d", "lies": "in the conduction band", "spin": "majority", "mean_eV": 4.12, "range_eV": [4.0, 4.26], "filled_percent": 0, "on_the_dopant_percent": 67}, {"shell": "d", "lies": "in the conduction band", "spin": "minority", "mean_eV": 6.14, "range_eV": [5.67, 6.73], "filled_percent": 0, "on_the_dopant_percent": 55}], "energies_looked_at_eV": [-1.2, 6.2], "notes": ["The cell's own gap is narrower than that between these edges, since other states lie between them."]}, "LAK, a meta-GGA made for gaps and bonding": {"k_mesh": "3×3×3, through Γ", "spin": "It was started with a moment, and the array's moments are all parallel. An edge's level is the two spins' mean.", "outcome": "It gives no free carriers.", "moment_bohr_magnetons": {"cell": 3.0, "in_the_dopant's_sphere": 2.72, "in_its_neighbours'": -0.04}, "undoped_gap_eV": 1.913, "gap_change_eV": 0.072, "conduction_edge": {"shift_eV": 0.071, "weight_kept_percent": 99, "on_the_dopant_percent": 0.3, "minority_spin_over_majority_eV": 0.008}, "valence_edge": {"shift_eV": -0.001, "weight_kept_percent": 87, "on_the_dopant_percent": 0.4, "minority_spin_over_majority_eV": 0.011}, "gap_between_the_cell's_filled_and_empty_bands_at_the_k_points_run_eV": 1.205, "conduction_band_at_the_level_that_one_electron_for_each_dopant_would_reach": {"slope_over_the_undoped_band's": 0.98, "with_only_the_seven_nearest_put_down_to_the_array": 0.98, "with_the_array's_own_slowing": 0.97, "weight_kept_percent": 98, "on_the_dopant_percent": 0.4, "on_the_replaced_atom_when_undoped_percent": 1.8}, "scattering_potential_for_electrons_eV_ang3": 45.0, "impurity_bands_in_the_gap": [{"spin": "majority", "mean_eV": 0.71, "range_eV": [0.67, 0.78], "filled_percent": 100, "on_the_dopant_percent": 72, "on_its_neighbours_percent": 14, "can_hold_electrons": 3}], "dopant's_own_levels": [{"shell": "d", "lies": "in the gap", "spin": "majority", "mean_eV": 0.71, "range_eV": [0.67, 0.78], "filled_percent": 100, "on_the_dopant_percent": 72}, {"shell": "d", "lies": "in the conduction band", "spin": "majority", "mean_eV": 4.54, "range_eV": [4.45, 4.69], "filled_percent": 0, "on_the_dopant_percent": 58}, {"shell": "d", "lies": "in the conduction band", "spin": "minority", "mean_eV": 5.37, "range_eV": [4.92, 6.38], "filled_percent": 0, "on_the_dopant_percent": 56}], "energies_looked_at_eV": [-1.1, 5.5], "notes": ["The cell's own gap is narrower than that between these edges, since other states lie between them."]}, "agreement": "The methods agree on the number of free carriers. At the undoped lattice the gap widens in HSE06, r²SCAN, TASK and LAK."}, "run_times": ["PBEsol relaxation of a doped cell in VASP, 14 runs (80 atoms): 512 to 1,263 s each on 16 vCPUs (AMD EPYC, Intel Xeon).", "r²SCAN relaxation of a doped cell in VASP, 6 runs (40 to 80 atoms): 2,039 to 8,874 s each on 32 vCPUs (AMD EPYC).", "PBEsol relaxation of a doped cell in VASP, 14 runs (40 atoms): 161 to 979 s each on 8 vCPUs (AMD EPYC, Intel Xeon).", "r²SCAN relaxation of a doped cell in VASP, 2 runs (40 atoms): 1,504 to 4,028 s each on 16 vCPUs (AMD EPYC).", "r²SCAN bands of the doped cell in VASP (80 atoms): 2,122 s on 32 vCPUs (AMD EPYC).", "r²SCAN bands of the undoped cell in VASP (80 atoms): 659 s on 32 vCPUs (AMD EPYC).", "TASK bands of the doped cell in VASP (80 atoms): 4,668 s on 32 vCPUs (AMD EPYC).", "the undoped cell's bands in VASP, with no result: 1,878 s on 32 vCPUs (Intel Xeon).", "TASK bands of the undoped cell in VASP (80 atoms): 966 s on 32 vCPUs (AMD EPYC).", "LAK bands of the doped cell in VASP (80 atoms): 1,931 s on 32 vCPUs (AMD EPYC).", "LAK bands of the undoped cell in VASP (80 atoms): 661 s on 32 vCPUs (Intel Xeon).", "HSE06 bands of the doped cell in VASP (80 atoms): 13,391 s on 32 vCPUs (Intel Xeon).", "HSE06 bands of the undoped cell in VASP (80 atoms): 4,072 s on 32 vCPUs (AMD EPYC).", "r²SCAN stress of the doped cell in VASP (80 atoms): 1,807 s on 32 vCPUs (AMD EPYC).", "r²SCAN stress of the undoped cell in VASP (80 atoms): 1,470 s on 16 vCPUs (AMD EPYC)."]}